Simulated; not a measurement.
{"formula": "Na2PbCoO4", "space_group": "I-4", "property": "band gap", "method": {"name": "HSE06, without phonons or spin–orbit coupling, but for the values that name the coupling", "program": "dft", "known_error": "In our tests on 44 magnetic insulators of 3d metals, HSE06 missed the measured gap, mostly an edge of absorption, by 0.7 eV on average, and was usually too wide."}, "notes": ["The least direct gap is taken within one spin.", "HSE06 can hold up moments and open a false gap in a compound that is really a metal, as many with one d electron or a mixed valence are.", "That is with the moments along c, and is only an estimate, since a magnet's band edges may be other states in the two methods.", "Coordinates of k are in the reciprocal axes of the conventional cell.", "The remaining notes are on the crystal's structure and ground state.", "r²SCAN+U can choose the wrong magnetic order, or give one to a crystal that really has none."], "values": {"band_gap_eV": 0.89, "gap_type": "between opposite spins", "valence_top_at": "zone-boundary point k = (0.5, 0.5, 0.5)", "conduction_bottom_at": "Γ", "least_direct_gap_eV": 1.22, "least_direct_gap_at": "Γ", "band_gap_with_spin_orbit_eV": 0.88, "sizes_of_the_largest_moments_within_atomic_spheres_μB": {"Co": 2.5}}, "structure": {"cell": {"a": 5.55, "c": 7.456}, "sites": [["Na", "2a", 0, 0, 0], ["Na", "2c", 0, 0.5, 0.25], ["Pb", "2b", 0, 0, 0.5], ["Co", "2d", 0, 0.5, 0.75], ["O", "8g", 0.2056, 0.2542, 0.6396]], "relaxed_in": "r²SCAN+U (U = 2.3 eV on Co)", "starting_structure": "a calculated one from the Alexandria database"}, "ground_state": {"method": "r²SCAN+U", "program": "dft", "energy_above_hull_meV_per_atom": 145, "band_gap_eV": 0.25, "band_gap_with_spin_orbit_eV": 0.24, "magnetic_order": "ferromagnetic"}, "notes_on_the_results": {"notes": ["The valence top is in the minority spin, and the conduction bottom in the other.", "The gap with spin–orbit coupling is HSE06's, less the 0.01 eV that the coupling takes from the gap in r²SCAN+U on this structure.", "The coupling changes the ground state's gap by at most a third, and on average narrows its direct gaps by under a third of the least one, so the bands are taken not to be inverted by it."]}, "run_times": {"this_property": ["HSE06 single point, 2 runs (8 atoms, 4×4×4 k-mesh, spin-polarised): 23 to 25 s each on 16 vCPUs (Intel Xeon).", "PBEsol+U single point, 2 runs (8 atoms, 3×3×3 k-mesh, spin-polarised): 8 to 10 s each on 4 vCPUs (Intel Xeon).", "PBEsol+U search for the lowest filling of the orbitals (8 atoms, 3×3×3 k-mesh, spin-polarised, light settings): 19 s on 4 vCPUs (Intel Xeon).", "HSE06 single point with band energies (8 atoms, 4×4×4 k-mesh, bands at 3 k-points, spin-polarised): 44 s on 16 vCPUs (Intel Xeon).", "Together these used 27 vCPU-minutes."]}}